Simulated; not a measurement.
{"formula": "IrI3", "space_group": "C2/m", "property": "spin–orbit splittings at the band edges", "method": {"name": "r²SCAN with spin–orbit coupling", "program": "dft", "known_error": "In our tests on 11 semiconductors with no atom heavier than tellurium, r²SCAN's split-off energies were typically 5% under the measured ones (in Carrier and Wei, arXiv:cond-mat/0403409), while its gaps are usually too narrow, and its spin splittings have had only one test against measurement (Sakano et al., arXiv:1205.3005)."}, "notes": ["The bands, and so the gap, were made self-consistent with spin–orbit coupling, with no atom moved.", "The crystal has an inversion, which with time reversal keeps every level twofold, so no band's spins are split.", "Coordinates of k are in the reciprocal axes of the conventional cell.", "The remaining notes are on the crystal's structure and ground state.", "In our tests on compounds of Rh, Ir, Pd, Pt or Au with oxygen or a halogen, the gap in r²SCAN+rVV10 was typically 30 to 50% narrower than HSE06's, which may itself be too wide."], "values": {"r²SCAN_gap_without_the_coupling_eV": 1.44, "r²SCAN_gap_with_the_coupling_eV": 1.37, "valence_top_at": "zone-boundary point k = (0, 1, 0)", "conduction_bottom_at": "near k = (0.28, 0, 0.18)", "valence_spin_splitting_meV": 0, "valence_spin_splitting_coefficient_α_eV_Å": 0, "conduction_spin_splitting_meV": 0, "conduction_spin_splitting_coefficient_α_eV_Å": 0}, "measured": ["Measured: band gap 1.49 eV (powder, 295 K, diffuse reflectance)."], "structure": {"cell": {"a": 6.824, "b": 11.822, "c": 6.833, "beta": 108.02}, "sites": [["Ir", "4g", 0, 0.1666, 0], ["I", "4i", 0.2184, 0, 0.232], ["I", "8j", 0.247, 0.3238, 0.2296]], "relaxed_in": "r²SCAN+rVV10", "starting_structure": "a calculated one from the Materials Project"}, "ground_state": {"method": "r²SCAN+rVV10", "program": "dft", "energy_above_hull_meV_per_atom": 0, "magnetic_order": "none"}, "notes_on_the_results": {"notes": ["Without the coupling, neither edge is a threefold level that lies clear of the other bands, so no split-off energy is given."]}, "run_times": {"this_property": ["r²SCAN single point, 2 runs (8 atoms): 18 s (36 k-points) and 45 s (160 k-points) on 4 vCPUs (Intel Xeon).", "r²SCAN single point with band energies, 4 runs (8 atoms, 36 k-points): from 20 s (bands at 15 k-points) to 59 s (bands at 92 k-points) on 4 vCPUs (Intel Xeon), summing to 2.3 min.", "r²SCAN+SOC single point with band energies (8 atoms, 36 k-points, with a search for the band edges over many further k-points): 30 s on 16 vCPUs (Intel Xeon).", "Together these used 21 vCPU-minutes."]}}